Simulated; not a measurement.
{"formula": "CsAuBr2F", "space_group": "I4/mmm", "property": "band gap", "method": {"name": "HSE06, without phonons or spin–orbit coupling, but for the values that name the coupling", "program": "dft", "known_error": "In our one test on a compound with trivalent Cu, Ag or Au, the mixed-valent AgO, HSE06's gap was a few tenths of an eV narrower than the measured one, though it often overstates other metals' gaps between d levels."}, "notes": ["HSE06's band edges were sought on its k-mesh, at points where the ground state's bands lie at or near their edges, and where its own levels pointed to a narrower gap. So a place that symmetry doesn't fix is usually taken from those bands, and is only rough.", "The change that spin–orbit coupling makes to the gap is from HSE06 made self-consistent with it.", "Coordinates of k are in the reciprocal axes of the conventional cell.", "The remaining notes are on the crystal's structure and ground state.", "The ground state's two gaps alone don't show whether spin–orbit coupling has inverted the bands."], "caution": "Some of these results are doubtful; see the notes after them.", "values": {"band_gap_eV": 0.43, "gap_type": "indirect, but nearly direct", "valence_top_at": "near k = (0.45, 0, 0)", "conduction_bottom_at": "zone-boundary point k = (0.5, 0, 0.5)", "least_direct_gap_eV": 0.45, "least_direct_gap_at": "near k = (0.48, 0, 0)", "band_gap_with_spin_orbit_eV": 0.39, "least_direct_gap_with_spin_orbit_eV": 0.4}, "structure": {"cell": {"a": 7.625, "c": 9.925}, "sites": [["Cs", "4d", 0, 0.5, 0.25], ["Au", "2a", 0, 0, 0], ["Au", "2b", 0, 0, 0.5], ["Br", "8h", 0.2319, 0.2319, 0], ["F", "4e", 0, 0, 0.2991]], "relaxed_in": "r²SCAN+rVV10", "starting_structure": "a calculated one from the Open Quantum Materials Database"}, "ground_state": {"method": "r²SCAN+rVV10", "program": "dft", "energy_above_hull_meV_per_atom": 61, "band_gap_eV": 0.19, "band_gap_with_spin_orbit_eV": 0.13, "magnetic_order": "none"}, "notes_on_the_results": {"notes": ["In so narrow a gap the coupling may have inverted the bands, which this calculation doesn't check.", "In hindsight, the test on AgO probably shows no error of HSE06's."]}, "run_times": {"this_property": ["HSE06 single point with band energies, 6 runs (10 atoms): from 23 s (45 k-points, bands at 15 k-points) to 53 s (75 k-points, bands at 16 k-points) on 16 vCPUs (Intel Xeon), summing to 3.3 min.", "HSE06+SOC single point with band energies, 3 runs (10 atoms, 45 k-points): from 1.9 min (bands at 3 k-points) to 2.5 min (bands at 15 k-points) on 32 vCPUs (Intel Xeon), summing to 7.0 min.", "Together these used 4.6 vCPU-hours."]}}